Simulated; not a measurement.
{"formula": "La2Ag", "space_group": "I4/mmm", "property": "orbital make-up of the electronic states", "method": {"name": "r²SCAN, with Löwdin's projections of the states", "program": "our DFT code", "known_error": "In our tests on 61 crystals, our DFT code and VASP agreed within 0.05 eV on a centre and 1 point on a share nine times in ten, but another choice of orbitals often changes a share by 10 to 60% of itself, and typically moves a centre by 0.1 eV, or by 0.3 for an early metal's d and 0.7 for a metal's p."}, "notes": ["Our DFT code projects the states on free atoms' orbitals, made orthogonal by Löwdin's method, and our own script averages over energy, so counts and shares are approximate.", "A shell's centre is the mean energy of the middle 80% of its filled states, over all its element's atoms, and its marks are the means around their 10% and 90% points. Its count includes its share of the bonds, so a formally empty shell has one too.", "Energies are from the Fermi level, and states are counted down to −12 eV, or −17 for La 5d. A shell may have gaps between its marks, so its centre is a mean and needn't be a level. Weight in a distant band can pull a mark far out, and the centre too.", "Densities of states are of both spins, and are converged to about 5%, except beside narrow peaks and in dips. Those at the Fermi level are averaged over about 0.1 eV, so beside a steep edge they take in its tail.", "The rest of the states lies in shells that aren't named, such as most elements' outer s, or in no orbital, as between the atoms. Most metals' empty p shells aren't projected on, so their neighbours' counts and shares take in part of that weight.", "The d shell of La is wide enough to take in part of the neighbours' states, so its weight in the filled states and at the Fermi level can be too high.", "The f shell of La is empty in the free atom, so its count is mixed in from other states, and its weight in the filled states and at the Fermi level depends much on the projection.", "The remaining notes are on the crystal's structure and ground state.", "r²SCAN can give a metal moments that are too large, or that the real one lacks, and can choose the wrong order."], "values": {"filled_shells": {"La 5d": {"electrons_per_atom": 2.3, "centre_eV": -1.21, "lower_mark_eV": -3.6, "upper_mark_eV": -0.2}, "La 4f": {"electrons_per_atom": 0.1, "centre_eV": -1.0, "lower_mark_eV": -4.2, "upper_mark_eV": -0.1}, "Ag 4d": {"electrons_per_atom": 9.7, "centre_eV": -5.04, "lower_mark_eV": -5.2, "upper_mark_eV": -4.8}}, "states_at_the_fermi_level_per_eV_per_atom": 0.98, "mean_states_per_eV_per_atom_in_ranges_from_the_fermi_level": {"−1.5 to 0 eV": 0.96, "−0.3 to 0 eV": 0.83, "0 to 0.3 eV": 0.93, "0 to 1.5 eV": 1.45}, "shares_at_the_fermi_level_percent": {"La 5d": 74, "La 4f": 8, "Ag 4d": 2, "the rest": 16}, "states_at_the_fermi_level_per_eV_per_atom_of_its_element": {"La 5d": 1.08, "La 4f": 0.11, "Ag 4d": 0.072}}, "structure": {"cell": {"a": 3.832, "c": 12.891}, "sites": [["La", "4e", 0, 0, 0.3548], ["Ag", "2a", 0, 0, 0]], "relaxed_in": "r²SCAN", "starting_structure": "a calculated one from the Alexandria database"}, "ground_state": {"method": "r²SCAN", "program": "our DFT code", "energy_above_hull_meV_per_atom": 0, "magnetic_order": "ferromagnetic"}, "notes_on_the_results": {"notes": ["Within 1.5 eV of the Fermi level the density of states, per eV and atom and averaged over about 0.1 eV, is highest (3.05) at the upper end of that range. Within 1.5 eV of the Fermi level it is lowest (0.63) at the lower end of that range."]}, "run_times": {"this_property": ["Our DFT code, r²SCAN single point with density of states (3 atoms, 10×10×10 k-mesh, 18×18×18 k-mesh for the density of states, spin-polarised): 21 s on 16 vCPUs (AMD EPYC)."]}}